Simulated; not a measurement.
{"formula": "LaYIr2Al", "space_group": "Imm2", "property": "Bader charges", "method": {"name": "r²SCAN, with Bader's analysis of the density", "program": "our DFT code", "known_error": "In our tests on over 100 crystals, our DFT code's and VASP's mean charges of an element differed by 0.01 e in the median, and by about 0.3 e at most, in perchlorates, where our DFT code's match a calculation with all the electrons."}, "notes": ["A Bader charge is not an oxidation state: in a salt it's usually smaller, and in an alloy it also counts how the atoms share the space.", "Our own script averages the atoms' charges, and gives any maximum of the density on a bond between two like atoms of a non-metal or metalloid to those atoms.", "Electrons between the atoms, as in an electride, count as an atom's unless the density has a maximum there.", "The values leave out spin–orbit coupling."], "values": {"mean_charges_e": {"La": 1.37, "Y": 1.71, "Ir": -2.29, "Al": 1.51}, "mean_basin_volumes_Å3": {"La": 21.1, "Y": 15.7, "Ir": 29.6, "Al": 10.3}}, "structure": {"cell": {"a": 4.143, "b": 5.871, "c": 8.741}, "sites": [["La", "2a", 0, 0, 0], ["Y", "2a", 0, 0, 0.3929], ["Ir", "4d", 0, 0.2537, 0.6989], ["Al", "2b", 0, 0.5, 0.1974]], "relaxed_in": "r²SCAN", "starting_structure": "a calculated one from the Open Quantum Materials Database"}, "ground_state": {"method": "r²SCAN", "program": "our DFT code", "energy_above_hull_meV_per_atom": 28, "magnetic_order": "none"}, "run_times": {"this_property": ["Our DFT code, r²SCAN single point with Bader charges (5 atoms, 864 k-points): 34 s on 4 vCPUs (AMD EPYC)."]}}